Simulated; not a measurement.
{"formula": "Ni7Pt5", "space_group": "P1", "property": "Bader charges", "method": {"name": "r²SCAN, with Bader's analysis of the density", "program": "our DFT code", "known_error": "In our tests on over 100 crystals, our DFT code's and VASP's mean charges of an element differed by 0.01 e in the median, and by about 0.3 e at most, in perchlorates, where our DFT code's match a calculation with all the electrons."}, "notes": ["Sites are numbered by element in the order of the structure's list, and are given only where an element's atoms differ by 0.05 e or more.", "A Bader charge is not an oxidation state: in a salt it's usually smaller, and in an alloy it also counts how the atoms share the space.", "Our own script averages the atoms' charges, and gives any maximum of the density on a bond between two like atoms of a non-metal or metalloid to those atoms.", "Electrons between the atoms, as in an electride, count as an atom's unless the density has a maximum there.", "The values leave out spin–orbit coupling.", "The remaining notes are on the crystal's structure and ground state.", "Another structure of this formula, one from Alexandria in space group P2, lies 15 meV per atom below the crystal.", "r²SCAN can give a metal moments that are too large, or that the real one lacks, and can choose the wrong order."], "values": {"mean_charges_e": {"Ni": 0.31, "Pt": -0.43}, "charges_of_unlike_sites_e": {"Pt1": -0.38, "Pt2": -0.46, "Pt3": -0.44, "Pt4": -0.41, "Pt5": -0.45}, "mean_basin_volumes_Å3": {"Ni": 10.5, "Pt": 16.2}}, "structure": {"cell": {"a": 5.287, "b": 5.856, "c": 5.878, "alpha": 72.14, "beta": 63.66, "gamma": 76.92}, "sites": [["Ni", "1a", 0, 0, 0], ["Ni", "1a", 0.0816, 0.3157, 0.1751], ["Ni", "1a", 0.243, 0.9946, 0.5149], ["Ni", "1a", 0.3234, 0.3248, 0.6728], ["Ni", "1a", 0.4146, 0.661, 0.8407], ["Ni", "1a", 0.754, 0.9915, 0.5081], ["Ni", "1a", 0.8397, 0.319, 0.6703], ["Pt", "1a", 0.1601, 0.6531, 0.3368], ["Pt", "1a", 0.4914, 0.0053, 0.9863], ["Pt", "1a", 0.5862, 0.3086, 0.1813], ["Pt", "1a", 0.6562, 0.6553, 0.3575], ["Pt", "1a", 0.9278, 0.6622, 0.8376]], "relaxed_in": "r²SCAN", "starting_structure": "a calculated one from the Alexandria database"}, "ground_state": {"method": "r²SCAN", "program": "our DFT code", "energy_above_hull_meV_per_atom": 39, "magnetic_order": "ferromagnetic"}, "run_times": {"this_property": ["Our DFT code, r²SCAN single point with Bader charges (12 atoms, 630 k-points, spin-polarised): 12 min on 16 vCPUs (Intel Xeon)."]}}